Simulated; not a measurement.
{"formula": "Sc2MnCu3", "space_group": "P6_3/mmc", "property": "magnetic ground state among collinear orders", "method": {"name": "r²SCAN", "program": "dft", "known_error": "On metals of V to Ni other than oxides and halides in our tests, it told rightly whether a magnet has a net moment or is an antiferromagnet in 82 of 96, made strong magnets' net moments 14% too large on average, and gave moments to 13 of 22 that have no magnetic order. Its competing phases and elements may have used any of our builds. Put on one zero, their energies agreed within 0.13 meV per atom in nine of ten, but about one magnetic run in fifty ended in another state."}, "notes": ["The moments are spins alone, and a site's is that within a sphere whose radius is about 0.4 of its atom's shortest bond.", "Plain r²SCAN's moments in the antiferromagnetic metals that we tested were about right where the measured ones are large, but 1 to 2 μB too high where those are about 2 μB or less. Plain r²SCAN also gives moments, small or large, to many metals that have no magnetic order."], "caution": "Some of these results are doubtful; see the notes after them.", "values": {"magnetic_order": "antiferromagnetic", "kind_of_order_is_decided_in_this_method": false, "net_moment_μB_per_formula_unit": 0.0, "site_moments_μB": {"Sc": [0.13, -0.13], "Mn": [3.55, -3.55], "Cu": [0.05, -0.05]}, "list_of_orders": [{"order": "the ground state's order (spins opposed in none of the Mn–Mn pairs at 4.11 Å and 2/3 at 5.10 Å)", "energy_meV_per_magnetic_atom": -0.4}, {"order": "parallel spins", "energy_meV_per_magnetic_atom": 0}, {"order": "spins opposed in half of the Mn–Mn pairs at 4.11 Å and 2/3 at 5.10 Å", "energy_meV_per_magnetic_atom": 52}, {"order": "spins opposed in half of the Mn–Mn pairs at 4.11 Å and none at 5.10 Å", "energy_meV_per_magnetic_atom": 66}, {"order": "spins opposed in all of the Mn–Mn pairs at 4.11 Å and 2/3 at 5.10 Å", "energy_meV_per_magnetic_atom": 67}]}, "structure": {"cell": {"a": 5.102, "c": 8.208}, "sites": [["Sc", "4f", "1/3", "2/3", 0.0595], ["Mn", "2a", 0, 0, 0], ["Cu", "6h", 0.8302, 0.6604, 0.25]], "relaxed_in": "r²SCAN", "starting_structure": "a calculated one from the Alexandria database"}, "ground_state": {"method": "r²SCAN", "program": "dft", "energy_above_hull_meV_per_atom": 40}, "notes_on_the_results": {"notes": ["By their coarse meshes of k-points, the list's energies can be several meV off.", "The magnetic order is undecided, since the lowest states are too close to rank with confidence. One of them has a net moment of 2.7 μB per formula unit, and the values are for another. Spins are parallel out to 4.10 Å, and opposed in 2/3 of the Mn–Mn pairs at 5.10 Å and in 2/3 at 6.55 Å. The spins form alternating (100) layers, 4.4 Å apart.", "This is the lowest state found from six collinear starts. The list's distances and energies, per Mn, are from rougher runs with fewer k-points, on the structure relaxed from parallel spins. With the two compared states relaxed and with the full k-points, this state lies 1.3 meV per Mn below parallel spins. The list leaves out further states, from +108 up."]}}